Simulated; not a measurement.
{"formula": "IrPt2Ga8", "space_group": "C2/m", "property": "Bader charges", "method": {"name": "r²SCAN, with Bader's analysis of the density", "program": "our DFT code", "known_error": "In our tests on over 100 crystals, our DFT code's and VASP's mean charges of an element differed by 0.01 e in the median, and by about 0.3 e at most, in perchlorates, where our DFT code's match a calculation with all the electrons."}, "notes": ["Sites are numbered by element in the order of the structure's list, and are given only where an element's atoms differ by 0.05 e or more.", "A Bader charge is not an oxidation state: in a salt it's usually smaller, and in an alloy it also counts how the atoms share the space.", "Our own script averages the atoms' charges, and gives any maximum of the density on a bond between two like atoms of a non-metal or metalloid to those atoms.", "Electrons between the atoms, as in an electride, count as an atom's unless the density has a maximum there.", "The values leave out spin–orbit coupling."], "structure": {"cell": {"a": 19.333, "b": 3.12, "c": 6.117, "beta": 103.11}, "sites": [["Ir", "2a", 0, 0, 0], ["Pt", "4i", 0.3352, 0, 0.3534], ["Ga", "4i", 0.0991, 0, 0.3434], ["Ga", "4i", 0.1404, 0, 0.9611], ["Ga", "4i", 0.2756, 0, 0.7097], ["Ga", "4i", 0.4683, 0, 0.2936]], "relaxed_in": "r²SCAN", "starting_structure": "a calculated one from the Alexandria database"}, "values": {"mean_charges_e": {"Ir": -1.11, "Pt": -1.16, "Ga": 0.43}, "charges_of_unlike_sites_e": {"Ga1": 0.58, "Ga2": 0.36, "Ga3": 0.42, "Ga4": 0.36}, "mean_basin_volumes_Å3": {"Ir": 21.1, "Pt": 21.3, "Ga": 14.5}}, "ground_state": {"method": "r²SCAN", "program": "our DFT code", "energy_above_hull_meV_per_atom": 91, "magnetic_order": "none"}, "run_times": {"this_property": ["Our DFT code, r²SCAN single point with Bader charges (11 atoms, 480 k-points): 17 s on 16 vCPUs (AMD EPYC)."]}}